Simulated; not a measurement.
{"formula": "ScNiSb", "space_group": "F-43m", "property": "point defect", "of": {"defect": "Ni vacancy"}, "method": {"name": "HSE06 supercell at one k-point, with the atoms held where r²SCAN left them after a search in PBEsol, and corrected for its size", "program": "VASP 6.6.1, with our DFT code for the band gap and the permittivities, and pydefect 0.10.1 for the correction", "known_error": "This sort of defect wasn't checked systematically, but donors' levels deeper than 0.1 eV were 0.3 eV from measured ones on average, and anion vacancies' 0.5 eV."}, "notes": ["Charges from +2 to −2 were calculated, in a supercell of 48 atoms whose images lie 10.5 Å apart. There, at one mean-value k-point, away from Γ, VASP relaxed ten defect structures with PBEsol, and then, with r²SCAN, the best at each charge that the defect held. A relaxation stops, often at its first step in the second functional, once it is predicted to gain under 4 meV more in the first or 8 meV in the second, and that gain is counted. One that runs out of steps may have up to 50 meV left. The size correction (after Kumagai and Oba) uses a static permittivity of 21."], "caution": "The crystal's structure or ground state is in some doubt; see the notes after the results.", "values": {"host_band_gap_eV": 0.39, "stable_charges": [0], "transition_levels": []}, "structure": {"cell": {"a": 6.077}, "sites": [["Sc", "4a", 0, 0, 0], ["Ni", "4c", 0.25, 0.25, 0.25], ["Sb", "4b", 0.5, 0.5, 0.5]], "relaxed_in": "r²SCAN", "starting_structure": "a calculated one from the Materials Project"}, "ground_state": {"method": "r²SCAN", "program": "our DFT code", "energy_above_hull_meV_per_atom": 0, "magnetic_order": "none"}, "notes_on_the_results": {"notes": ["VASP then ran HSE06 on one of the defect's structures and on the perfect cell, with the atoms held. Those are the states that were stable in r²SCAN or might become so, and the hybrid hasn't tested any other charge. The valence-band top is the perfect cell's highest level, moved by r²SCAN's step from its k-point to the true top, and the gap of 0.4 eV is HSE06's by our DFT code. These values leave out spin–orbit coupling, which narrows the ground state's gap by 0.03 eV.", "The defect is neutral at every Fermi level, with no level found in the gap. No positive state was found to be stable in the gap. No negative state was found to be stable in the gap.", "Counting from the valence-band top, the study from r²SCAN's energies, in the same gap, has no level in the gap.", "At a charge of 0, its 4 nearest Sc (at first 2.63 Å away) move about 0.1 Å inwards, and its 4 nearest Sb (at first 2.63 Å away) move about 0.05 Å outwards.", "The remaining notes are on the crystal's structure and ground state.", "Without spin–orbit coupling, a narrow gap in r²SCAN of a compound of Sb, Te, Hg or Tl can be too wide as well as too narrow."]}, "run_times": {"this_property": ["Our DFT code, r²SCAN single point (3 atoms, 6×6×6 k-mesh): 3 s on 4 vCPUs (Intel Xeon Platinum 8488C).", "Our DFT code, HSE06 single point with band energies (3 atoms, 7×7×7 k-mesh, bands at 2 k-points): 16 s on 16 vCPUs (AMD EPYC).", "Our DFT code, r²SCAN single point with band energies (3 atoms, 7×7×7 k-mesh, bands at 4 k-points): 9 s on 4 vCPUs (AMD EPYC).", "Our DFT code, r²SCAN DFPT Γ-point phonons, permittivity and Born charges with their ground state (3 atoms, 7×7×7 k-mesh, further k-points of its own for the field's response): 14 s on 4 vCPUs (AMD EPYC).", "pydefect, finite-size charge corrections, 8 runs: 2 s each on 4 vCPUs (AMD EPYC), summing to 16 s.", "Its runs, timed or not, include those on the perfect crystal, and the semilocal search for the defect's structures."]}}